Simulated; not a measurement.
{"formula": "Sc3TaRh4", "space_group": "P4/mmm", "property": "plasma frequency and Fermi velocity", "method": {"name": "r²SCAN", "program": "The DFT code and BoltzTraP2 26.3.1", "known_error": "In our tests on 28 metals, its plasma frequencies missed the measured ones by 13% in the median and were mostly too high, most of all in the magnets Fe and FeSn, at 1.7 and 2.6 times the measured."}, "notes": ["BoltzTraP2 interpolated the bands from 2530 irreducible k-points. The sums over the Fermi surface are at 300 K, without spin–orbit coupling. The plasma frequency is Drude's, unscreened. All electrons are taken to have one mean free path λ, which isn't calculated. Correlations that make electrons heavier are left out."], "values": {"plasma_frequency_eV": 4.38, "rms_fermi_velocity_1e5_m_per_s": 4.65, "resistivity_times_mean_free_path_1e-16_ohm_m2": 12.6, "lowest_plasma_frequency_eV": 3.88, "highest_plasma_frequency_eV": 5.23, "resistivity_times_mean_free_path_along_best_axis_1e-16_ohm_m2": 9.71, "resistivity_times_mean_free_path_along_worst_axis_1e-16_ohm_m2": 14.9}, "structure": {"cell": {"a": 3.131, "c": 13.412}, "sites": [["Sc", "1a", 0, 0, 0], ["Sc", "2g", 0, 0, 0.248], ["Ta", "1b", 0, 0, 0.5], ["Rh", "2h", 0.5, 0.5, 0.1256], ["Rh", "2h", 0.5, 0.5, 0.3814]], "relaxed_in": "r²SCAN", "starting_structure": "a calculated one from the Alexandria database"}, "ground_state": {"method": "r²SCAN", "program": "dft", "energy_above_hull_meV_per_atom": 58, "magnetic_order": "none"}, "notes_on_the_results": {"notes": ["The plasma frequency is 3.88 eV in the ab plane and 5.23 along c, with a root mean square of 4.38. On their own k-mesh, these sums have 0.56 states per eV and atom at the Fermi level.", "The resistivity times λ is 14.9 × 10⁻¹⁶ Ω m² in the ab plane and 9.71 along c, with a harmonic mean of 12.6."]}, "run_times": {"this_property": ["r²SCAN single point with band energies, 2 runs (8 atoms, 324 k-points): 13 s (bands at 77 k-points) and 17 s (bands at 162 k-points) on 4 vCPUs (AMD EPYC).", "r²SCAN single point with band energies, 8 runs (8 atoms, 324 k-points): from 10 s (bands at 320 k-points) to 21 s (bands at 1,265 k-points) on 16 vCPUs (AMD EPYC), summing to 1.8 min.", "BoltzTraP2, band interpolation and Boltzmann transport, 5 runs (8 atoms, 8 bands): from 5 s (77 irreducible k-points) to 58 s (2,530 irreducible k-points) on 4 vCPUs (AMD EPYC), summing to 86 s.", "Together these used 37 vCPU-minutes."]}}